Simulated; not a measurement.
{"formula": "Ca2MnNb2O8", "space_group": "C2/c", "property": "magnetic ground state among collinear orders", "method": {"name": "r²SCAN+U (U = 1.7 eV on Mn)", "program": "dft", "known_error": "On oxides and halides with a U in our tests, it told rightly whether a magnet has a net moment or is an antiferromagnet in 158 of 184, missed measured ordered moments by 0.3 μB on average, and gave an order to 10 of 11 that really have none. Its competing phases and elements may have used any of our builds. Put on one zero, their energies agreed within 0.13 meV per atom in nine of ten, but about one magnetic run in fifty ended in another state."}, "notes": ["The moments are spins alone, and a site's is that within a sphere whose radius is about 0.4 of its atom's shortest bond.", "In our tests on oxides of divalent Mn or Ni, the gap in r²SCAN with a U was mostly too narrow, by up to 1.8 eV."], "caution": "Some of these results are doubtful; see the notes after them.", "values": {"magnetic_order": "antiferromagnetic", "kind_of_order_is_decided_in_this_method": true, "net_moment_μB_per_formula_unit": 0.0, "site_moments_μB": {"Mn": [4.22, -4.22]}, "list_of_orders": [{"order": "the ground state's order (spins opposed in all of the Mn–Mn pairs at 3.29 Å, none at 5.22 Å and half at 9.92 Å)", "energy_meV_per_magnetic_atom": -2.5}, {"order": "spins opposed in all of the Mn–Mn pairs at 3.29 Å, all at 5.22 Å and all at 9.92 Å", "energy_meV_per_magnetic_atom": -2.2}, {"order": "spins opposed in all of the Mn–Mn pairs at 3.29 Å, all at 5.22 Å and none at 9.92 Å", "energy_meV_per_magnetic_atom": -2.2}, {"order": "spins opposed in half of the Mn–Mn pairs at 3.29 Å, half at 5.22 Å and all at 9.92 Å", "energy_meV_per_magnetic_atom": -2.0}, {"order": "parallel spins", "energy_meV_per_magnetic_atom": 0}]}, "structure": {"cell": {"a": 19.029, "b": 6.287, "c": 5.468, "beta": 91.53}, "sites": [["Ca", "8f", 0.2093, 0.1846, 0.2439], ["Mn", "4e", 0, 0.146, 0.25], ["Nb", "8f", 0.1132, 0.3475, 0.7571], ["O", "8f", 0.0581, 0.1506, 0.5905], ["O", "8f", 0.0721, 0.3757, 0.0889], ["O", "8f", 0.1842, 0.4406, 0.51], ["O", "8f", 0.1843, 0.1481, 0.8453]], "relaxed_in": "r²SCAN+U (U = 1.7 eV on Mn)", "starting_structure": "a calculated one from the Materials Project"}, "ground_state": {"method": "r²SCAN+U", "program": "dft", "energy_above_hull_meV_per_atom": 70}, "notes_on_the_results": {"notes": ["By their coarse meshes of k-points, the list's energies can be several meV off.", "Spins are opposed in all of the Mn–Mn pairs at 3.29 Å. The spins form (110) layers 1.7 to 4.2 Å apart, two up and two down.", "This is the lowest state found from nine collinear starts. The list's distances and energies, per Mn, are from rougher runs with fewer k-points, on the structure relaxed from parallel spins. With the full k-points, and relaxed only where that promised a gain, this state lies 2.5 meV per Mn below parallel spins. Relaxing this order promised next to no gain, so its structure is the one to which the parallel start relaxed. The list leaves out further states, from −2.0 up."]}}